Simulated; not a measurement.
{"formula": "NbNiP2", "space_group": "P6_3/mmc", "property": "electric field gradients and quadrupole couplings", "method": {"name": "r²SCAN", "program": "our DFT code", "known_error": "In our tests on 74 crystals, 83 quadrupole couplings of various elements lay typically 10% from the measured ones, and within 25% four times in five, though small ones can be far off."}, "notes": ["The gradients are for atoms at rest. Vzz is the tensor's principal value of largest size. A coupling is the size of eQVzz/h, for the isotope's tabulated quadrupole moment Q (Stone, IAEA, INDC(NDS)-0833, 2021).", "The gradient at Ni is less sure than the known error says. In our repeats of gradients over 0.3 × 10²¹ V/m² that passed our other checks, our DFT code's and VASP's sizes differed by over a quarter at 17 of 48 sites of Ni and 12 of 44 of Ir, against 4% of all others."], "caution": "Some of these results are doubtful; see the notes after them.", "values": {"sites": {"Nb": {"Vzz_1e21_V_per_m2": -3.44, "asymmetry": 0.0, "Vzz_axis": "along c", "isotope": "93Nb", "quadrupole_coupling_size_MHz": 26.6, "highest_NQR_line_MHz": 4.44}, "Ni": {"Vzz_1e21_V_per_m2": -1.29, "asymmetry": 0.0, "isotope": "61Ni", "quadrupole_coupling_size_MHz": 5.06, "highest_NQR_line_MHz": 2.53}, "P": {"Vzz_1e21_V_per_m2": 1.39, "asymmetry": 0.0}}}, "structure": {"cell": {"a": 3.376, "c": 11.372}, "sites": [["Nb", "2b", 0, 0, 0.25], ["Ni", "2a", 0, 0, 0], ["P", "4f", "1/3", "2/3", 0.1071]], "relaxed_in": "r²SCAN", "starting_structure": "a guess, made by putting other elements into another crystal's structure, and relaxing or resizing it with learned potentials"}, "ground_state": {"method": "r²SCAN", "program": "our DFT code", "energy_above_hull_meV_per_atom": 0, "magnetic_order": "none"}, "notes_on_the_results": {"notes": ["By Löwdin's projections, Nb's d orbitals hold 4.45 electrons, and dxy + dx²−y² − (dxz + dyz)/2 − dz² is 0.00, with z along the axis of Vzz. These counts move charge from anions to cations, so they compare only between sites with like neighbours, and to about 0.03 electron. A positive imbalance makes Vzz more positive, but uneven p orbitals, which aren't counted, often outweigh it.", "At Ni and P, a coarser mesh of k-points may change the gradient by up to a quarter, or by 0.04 × 10²¹ V/m² where it is small."]}, "run_times": {"this_property": ["Our DFT code, r²SCAN single point with electric field gradients (8 atoms, 4,608 k-points): 13 s on 16 vCPUs (AMD EPYC).", "Our DFT code, r²SCAN single point with electric field gradients (8 atoms, 2,166 k-points): 24 s on 4 vCPUs (AMD EPYC).", "Our DFT code, r²SCAN single point (8 atoms, 1,125 k-points): 18 s on 4 vCPUs (AMD EPYC).", "Together these used 6.3 vCPU-minutes."]}}